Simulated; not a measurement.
{"formula": "NbRuGa", "space_group": "P-62m", "property": "plasma frequency and Fermi velocity", "method": {"name": "r²SCAN", "program": "The DFT code and BoltzTraP2 26.3.1", "known_error": "In our tests on 28 metals, its plasma frequencies missed the measured ones by 13% in the median and were mostly too high, most of all in the magnets Fe and FeSn, at 1.7 and 2.6 times the measured."}, "notes": ["BoltzTraP2 interpolated the bands from 336 irreducible k-points. The sums over the Fermi surface are at 300 K, without spin–orbit coupling. The plasma frequency is Drude's, unscreened. All electrons are taken to have one mean free path λ, which isn't calculated. Correlations that make electrons heavier are left out."], "structure": {"cell": {"a": 7.244, "c": 3.059}, "sites": [["Nb", "3f", 0.3762, 0, 0], ["Ru", "1a", 0, 0, 0], ["Ru", "2d", "1/3", "2/3", 0.5], ["Ga", "3g", 0.7127, 0, 0.5]], "relaxed_in": "r²SCAN", "starting_structure": "a calculated one from the Alexandria database"}, "values": {"plasma_frequency_eV": 2.28, "rms_fermi_velocity_1e5_m_per_s": 2.54, "resistivity_times_mean_free_path_1e-16_ohm_m2": 32.4, "lowest_plasma_frequency_eV": 2.15, "highest_plasma_frequency_eV": 2.33, "resistivity_times_mean_free_path_along_best_axis_1e-16_ohm_m2": 29.8, "resistivity_times_mean_free_path_along_worst_axis_1e-16_ohm_m2": 34.0}, "ground_state": {"method": "r²SCAN", "program": "dft", "energy_above_hull_meV_per_atom": 96, "magnetic_order": "none"}, "notes_on_the_results": {"notes": ["The plasma frequency is 2.33 eV in the ab plane and 2.15 along c, with a root mean square of 2.28. On their own k-mesh, these sums have 0.47 states per eV and atom at the Fermi level.", "The resistivity times λ is 34.0 × 10⁻¹⁶ Ω m² in the ab plane and 29.8 along c, with a harmonic mean of 32.4."]}, "run_times": {"this_property": ["r²SCAN single point with band energies, 2 runs (9 atoms, 468 k-points): 16 s (bands at 64 k-points) and 23 s (bands at 132 k-points) on 4 vCPUs (AMD EPYC).", "r²SCAN single point with band energies, 3 runs (9 atoms, 468 k-points): from 13 s (bands at 336 k-points) to 17 s (bands at 320 k-points) on 16 vCPUs (AMD EPYC), summing to 44 s.", "BoltzTraP2, band interpolation and Boltzmann transport, 3 runs (9 atoms, 7 bands): from 3 s (64 irreducible k-points) to 5 s (336 irreducible k-points) on 4 vCPUs (AMD EPYC), summing to 12 s.", "Together these used 15 vCPU-minutes."]}}